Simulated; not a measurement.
{"compound": "Gd(C9H19N2)(C5Me5)2", "formula": "C29H49GdN2", "g_per_mol": 583.0, "ligands_with_charges_guessed_from_their_bond_lengths": {"C9H19N2": "CCC(=NC(C)C)[N-]C(C)C, bound by 2 N in the start", "C5Me5": "Cc1c(C)c(C)[c-](C)c1C, bound by 5 C in the start"}, "crystal": "This packing is hypothetical. The start is the measured structure of Y(C9H19N2)(C5Me5)2 (at 93 K, MacDonald et al., 2015, doi:10.1021/jacs.5b08597; COD 4129587), with its Y replaced by Gd. A real crystal of the compound, if there is one, may pack or join in another way, which would probably make it less volatile. As it's used here, it's in P2_1/c and is made of molecules, with 4 C29H49GdN2 in a primitive cell.", "method": "Plane-wave PAW DFT in VASP 6.6.1, at 520 eV, without spin–orbit coupling. rev-vdW-DF2 relaxed the crystal, with its cell and in its starting symmetry unless a mode at Γ proved clearly unstable, and the free molecule. r²SCAN-D4, r²SCAN+rVV10 and, in all but the dearest crystals, PBE0-D4 are single points on those structures. The compound is taken to stay this crystal and to evaporate whole: melting, other crystal forms, the loss of a ligand and decomposition weren't calculated, so a value doesn't show that it can be sublimed. Each molecule is in a cube that keeps it over 9 Å from its images, with a dipole correction. The crystal's k-mesh is 2×2×1 for its energies, in a primitive cell of 10.1×10.8×25.9 Å, and repeats over at least 10.5 Å for its relaxation. PBE0's exact exchange is cut off at 7 Å in both phases. No larger or smaller molecule was tried in the vapour. Its vibrations weren't calculated, so it has no vapour pressure, and the crystal's stability is untested.", "known_errors": ["In a check against measurements, rev-vdW-DF2 met our marks for enthalpies and temperatures, but missed our mark for changes between like compounds. They're mostly halides, carbonyls, cyclopentadienyls and β-diketonates, with no amide or alkoxide. Some vibrations, single points and gases' shapes were redone after its first scores.", "On 69 measured crystals the enthalpy's mean error was 13% in rev-vdW-DF2, 13% in r²SCAN-D4, 19% in r²SCAN+rVV10 and 11% in PBE0-D4, with biases of +8%, +3%, +17% and +3%. Part of that is the measurements', as two of one compound differ by 13% on average, in the 39 that have several. In rev-vdW-DF2 the change between 92 like pairs was off by 14 kJ/mol (81% of its mean size), with the right sign in 40 of the 53 changes of 10 kJ/mol or more.", "On 29, the kelvins at which a measured pressure is reached were off by 8%, 12%, 8% and 12%, in that order of methods, and the pressures by a mean 1.0, 1.6, 1.0 and 1.7 powers of ten. For the 16 metal-organics, hypothetical packings included, log10 of the calculated pressure over the measured one averaged +1.2, +1.9, +0.1 and +2.4, and 9 M(acac)3's entropies of sublimation were 12 to 20% too high, which r²SCAN+rVV10's high enthalpies offset.", "Hypothetical packings were off by 24% in 25 enthalpies and 15% in 6 temperatures, in rev-vdW-DF2. The worst temperature, ZrBr4's, was off by -44%.", "A second DFT program, our DFT code, repeated 44 early crystals' static energies on the same structures. It differed by a mean 1.5% in r²SCAN+rVV10, but was always lower in rev-vdW-DF2: by 4 to 7% for compounds with carbon, and by up to 18% for halides.", "In small crystals, 680 eV (six tested) or finer grids (five) moved the static energies by 0.6% at most. Another 3 Å on the least vacuum and the mesh's least repeat (eleven) moved them by up to 0.3%, or 2% in SbI3. A larger cell for the vibrations moved six crystals' entropies by up to 1.6%, and their lowest optical modes by up to 7%, but in 39 whose first cell had forces of over 0.04 eV/Å it moved the entropy by up to 6%, and in 17 of those a low mode by 10 to 58%. ", "For a random 30 early molecules of over 35 atoms, a longer search of the gas's shapes, from another seed, gained at most 0.6 kJ/mol (0.3% of the static energy). "], "spin": {"net_unpaired_electrons": "0", "about": "No other spin of the crystal's own molecule was calculated. The 4f shell of Gd is held in the core, and isn't counted."}, "sublimation": [{"change": "Gd(C9H19N2)(C5Me5)2, crystal → Gd(C9H19N2)(C5Me5)2, gas", "static_energy_kJ_per_mol": {"rev-vdW-DF2": 152.5, "r²SCAN-D4": 131.0, "r²SCAN+rVV10": 156.9, "PBE0-D4": 121.9, "range": "35.0 kJ/mol, 25% of their mean size"}, "enthalpy_at_298_K_kJ_per_mol_guessed_as_2RT_less": {"rev-vdW-DF2": 147.6, "r²SCAN-D4": 126.0, "r²SCAN+rVV10": 152.0, "PBE0-D4": 116.9, "range": "35.1 kJ/mol, 26% of their mean size"}}], "parts_of_the_first_static_energy_kJ_per_mol": {"parting_the_rigid_molecules_in_rev-vdW-DF2": 157.5, "their_relaxing_in_the_gas_in_rev-vdW-DF2": -5.0, "the_D4_term_of_r²SCAN-D4": 93.0, "the_D4_term_of_PBE0-D4": 145.0}, "in_rev-vdW-DF2": {"mean_bonds_Å": {"relaxed_crystal": {"Gd–N": 2.383, "Gd–C": 2.715}, "gas": {"Gd–N": 2.39, "Gd–C": 2.717}}, "crystal": {"density_g_per_cm3": 1.394, "short_contacts_between_molecules_Å": {"C···H": 2.43, "H···H": 2.25, "C···C": 3.4}, "space_group": "P2_1/c", "hall_symbol": "-P 2ybc", "cell_Å_and_degrees": [10.109, 25.902, 13.245, 90.0, 126.79, 90.0], "fractional_sites": "Gd 0.1091 0.8782 0.8108; N 0.9332 0.8697 0.5885; N 0.8587 0.9266 0.6773; C 0.5238 0.8654 0.4467; C 0.9177 0.8685 0.3928; C 0.0330 0.7944 0.5436; C 0.7844 0.9714 0.7999; C 0.7557 0.0167 0.6207; C 0.2517 0.7388 0.8821; C 0.3749 0.8030 0.1260; C 0.8550 0.7543 0.6885; C 0.0748 0.8684 0.0754; C 0.7516 0.8308 0.8074; C 0.2262 0.0139 0.9221; C 0.1520 0.9849 0.6530; C 0.4705 0.9330 0.1188; C 0.3761 0.8906 0.7002; C 0.5650 0.8531 0.9845; C 0.6432 0.9033 0.4501; C 0.9053 0.8378 0.4863; C 0.7458 0.9643 0.6702; C 0.8163 0.9006 0.5739; C 0.1510 0.7784 0.8915; C 0.2093 0.8089 0.0006; C 0.9761 0.7853 0.8047; C 0.0716 0.8358 0.9800; C 0.9276 0.8207 0.8595; C 0.2817 0.9670 0.8902; C 0.2543 0.9553 0.7739; C 0.3921 0.9293 0.9807; C 0.3494 0.9105 0.7930; C 0.4344 0.8942 0.9206; H 0.4006 0.8673 0.3552; H 0.5682 0.8253 0.4601; H 0.5089 0.8738 0.5209; H 0.8876 0.8436 0.3141; H 0.0444 0.8831 0.4399; H 0.8342 0.9020 0.3533; H 0.0233 0.7705 0.6073; H 0.1586 0.8108 0.5980; H 0.0165 0.7693 0.4700; H 0.7736 0.9348 0.8363; H 0.6982 0.9993 0.7950; H 0.9109 0.9863 0.8678; H 0.7323 0.0132 0.5284; H 0.8795 0.0337 0.6872; H 0.6647 0.0439 0.6110; H 0.2543 0.7017 0.9250; H 0.3812 0.7510 0.9318; H 0.2026 0.7305 0.7838; H 0.3668 0.7744 0.1844; H 0.4209 0.8390 0.1807; H 0.4694 0.7886 0.1166; H 0.7621 0.7367 0.6967; H 0.9152 0.7225 0.6750; H 0.7858 0.7775 0.6012; H 0.0576 0.8448 0.1365; H 0.9767 0.8979 0.0309; H 0.1934 0.8888 0.1387; H 0.6910 0.7945 0.8046; H 0.6777 0.8461 0.7106; H 0.7418 0.8580 0.8662; H 0.3347 0.0372 0.9941; H 0.1597 0.0044 0.9620; H 0.1451 0.0388 0.8394; H 0.0663 0.9594 0.5726; H 0.2298 0.0045 0.6314; H 0.0771 0.0147 0.6561; H 0.5298 0.9712 0.1552; H 0.5668 0.9035 0.1724; H 0.3819 0.9287 0.1413; H 0.4776 0.9118 0.7091; H 0.2656 0.8956 0.6023; H 0.4102 0.8494 0.7143; H 0.6848 0.8678 0.0108; H 0.5336 0.8191 0.9238; H 0.5869 0.8397 0.0720; H 0.6486 0.8947 0.3716; H 0.5947 0.9429 0.4342; H 0.7807 0.8196 0.4319; H 0.6162 0.9505 0.6060"}, "gas": {"Gd(C9H19N2)(C5Me5)2": {"search": "The learned potential OrbMol-v2 relaxed 40 shaken starts, with any groups turned, and no other isomer tried. DFT relaxed the shape that it has in the crystal's start, and the potential's lowest. They ended within 0.3 kJ/mol.", "ligand_atoms_at_bonding_distance": "Gd has 10 C and 2 N", "dipole_D": 1.62, "structure_Å": "Gd -0.194 -0.253 -0.059; N 0.656 1.432 1.410; N 1.156 1.569 -0.807; C 3.828 2.432 0.986; C -0.002 3.157 3.084; C 0.254 0.748 3.719; C 1.805 1.198 -3.133; C 1.146 3.495 -2.379; C 0.015 -3.018 2.456; C -0.790 -4.018 -0.427; C 2.729 -1.307 2.132; C 1.148 -2.685 -2.554; C 3.411 -1.112 -0.891; C -2.007 1.052 -3.077; C -2.108 2.875 -0.398; C -2.811 -1.842 -2.322; C -3.128 0.991 1.947; C -3.488 -1.904 0.851; C 2.447 3.061 0.743; C 0.774 1.858 2.804; C 1.819 2.177 -1.959; C 1.378 2.018 0.439; C 0.621 -2.533 1.170; C 0.212 -2.941 -0.136; C 1.811 -1.757 1.034; C 1.130 -2.389 -1.081; C 2.125 -1.667 -0.354; C -2.204 0.583 -1.665; C -2.293 1.389 -0.491; C -2.556 -0.756 -1.318; C -2.696 0.542 0.583; C -2.862 -0.781 0.077; H 4.571 3.213 1.207; H 3.808 1.733 1.836; H 4.177 1.872 0.106; H 0.173 3.495 4.119; H -1.081 2.988 2.958; H 0.288 3.970 2.404; H 0.840 -0.171 3.598; H -0.798 0.524 3.481; H 0.305 1.056 4.775; H 2.356 0.282 -2.890; H 2.265 1.652 -4.025; H 0.769 0.926 -3.388; H 1.067 4.204 -1.542; H 0.126 3.298 -2.742; H 1.712 3.978 -3.192; H 0.472 -3.970 2.782; H -1.065 -3.206 2.356; H 0.147 -2.300 3.281; H -0.316 -5.013 -0.327; H -1.187 -3.957 -1.449; H -1.640 -4.003 0.269; H 3.738 -1.735 1.987; H 2.378 -1.644 3.118; H 2.851 -0.213 2.174; H 1.749 -3.586 -2.776; H 1.577 -1.860 -3.143; H 0.137 -2.876 -2.946; H 4.273 -1.580 -0.382; H 3.507 -0.024 -0.744; H 3.524 -1.317 -1.965; H -2.980 1.168 -3.589; H -1.421 0.338 -3.679; H -1.498 2.024 -3.128; H -1.310 3.153 0.311; H -3.035 3.369 -0.057; H -1.847 3.310 -1.373; H -3.684 -1.588 -2.952; H -3.029 -2.805 -1.841; H -1.965 -1.998 -3.012; H -4.225 1.137 1.978; H -2.668 1.947 2.229; H -2.889 0.256 2.733; H -4.553 -1.690 1.055; H -3.010 -2.066 1.833; H -3.450 -2.855 0.303; H 2.159 3.645 1.626; H 2.517 3.775 -0.088; H 1.838 2.032 3.070; H 2.882 2.396 -1.727"}}}, "run_times": ["r²SCAN single point on a molecule, to choose its spin, in VASP (81 atoms): 56 s on 32 vCPUs (AMD EPYC).", "rev-vdW-DF2 relaxation of a crystal and its cell in VASP (324 atoms): 3,721 s on 32 vCPUs (AMD EPYC).", "single points on a crystal, up to r²SCAN+rVV10, in VASP (324 atoms): 2,109 s on 32 vCPUs (Intel Xeon).", "single points on a crystal, up to PBE0, in VASP (324 atoms): 22,022 s on 32 vCPUs (AMD EPYC).", "rev-vdW-DF2 single point on a molecule in its crystal's shape, in VASP (81 atoms): 169 s on 32 vCPUs (Intel Xeon).", "a search of a molecule's shapes, with the learned potential OrbMol-v2 (81 atoms): 554 s on 8 vCPUs (AMD EPYC).", "rev-vdW-DF2 relaxation of a molecule in VASP, 2 runs (81 atoms): 926 to 1,152 s each on 32 vCPUs (AMD EPYC).", "single points on a molecule, up to r²SCAN+rVV10, in VASP (81 atoms): 524 s on 32 vCPUs (AMD EPYC).", "single points on a molecule, up to PBE0, in VASP (81 atoms): 342 s on 32 vCPUs (Intel Xeon)."]}